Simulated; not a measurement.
{"formula": "LiSrB9O15", "space_group": "R3c", "property": "surface energy and band edges", "of": {"face": "(0 1 -1 2)", "terminations": ["SrB, with O at 0.12 Å beneath it as cut", "BO, with O at 0.43 Å beneath it as cut"]}, "method": {"name": "r²SCAN on a slab", "program": "dft"}, "notes": ["The slab's two sides differ, so its energy and stress are their means, and any pair of numbers is in the order of the terminations.", "The slab is bare and stoichiometric. A learned potential (PET-OMat) chose its cut.", "The remaining notes are on the crystal's structure and ground state.", "The gap in r²SCAN is typically 20 to 30% too narrow, by our tests."], "caution": "Some of these results are doubtful; see the notes after them.", "structure": {"cell": {"a": 10.623, "c": 17.6}, "sites": [["Li", "6a", 0, 0, 0.0001], ["Sr", "6a", 0, 0, 0.231], ["B", "18b", 0.062, 0.2685, 0.3957], ["B", "18b", 0.1072, 0.3357, 0.7892], ["B", "18b", 0.1251, 0.3954, 0.1828], ["O", "18b", 0.0005, 0.1722, 0.4565], ["O", "18b", 0.0113, 0.2587, 0.1767], ["O", "18b", 0.0845, 0.4054, 0.4033], ["O", "18b", 0.0993, 0.2255, 0.3314], ["O", "18b", 0.2114, 0.4435, 0.2448]], "relaxed_in": "r²SCAN", "starting_structure": "a measured one from the Crystallography Open Database", "slab": {"atoms": 156, "thickness_A": 19.1, "surface_cell": {"a": 8.49, "b": 10.62, "gamma": 90.0}}}, "values": {"mean_surface_energy_J_per_m2": null, "ionisation_energy_eV": null, "electron_affinity_eV": null}, "ground_state": {"method": "r²SCAN", "program": "dft", "energy_above_hull_meV_per_atom": 1, "magnetic_order": "none"}, "notes_on_the_results": {"notes": ["As cut, the slab has an electric field inside, from a polar cut or from charge that passes between its sides, and it wasn't relaxed. Another termination of this face needn't have one. Such a field tilts a slab's levels, and makes its energy depend on its thickness. So its figures are unreliable, and none is given as a value.", "The cut breaks 6.7 Sr–O (2.71 to 2.86 Å) and 4.4 B–O (1.47 to 1.48 Å) bonds per nm², besides 6.7 Sr–O (3.39 Å) contacts, for the two new faces together."], "on_the_method": {"known_error": "None applies, since it gives no value."}}, "run_times": {"this_property": ["The learned potential PET-OMat, first guess at the structure, which DFT may not use (52 atoms): 16 s on 4 vCPUs (Intel Xeon).", "The learned potential PET-OMat, screening and relaxations of candidate slabs, 7 runs: from 11 s (at most 128 atoms) to 11 min (at most 200 atoms, 4 faces) on 16 vCPUs, summing to 43 min.", "r²SCAN single point, 19 runs: from 15 s (52 atoms, 28 k-points) to 20 min (260 atoms, 28 k-points, cell with vacuum) on 16 vCPUs, summing to 82 min.", "r²SCAN single point, 2 runs (52 atoms): 21 s (3×3×3 k-mesh) and 54 s (24 k-points) on 4 vCPUs (AMD EPYC).", "r²SCAN relaxation in a fixed cell, 4 runs (cell with vacuum): from 57 s (104 atoms, 4 k-points, 7 steps) to 2.5 min (156 atoms, 4 k-points, 10 steps) on 16 vCPUs, summing to 7.3 min.", "r²SCAN single point with band energies (156 atoms, 12 k-points, bands at 17 k-points, cell with vacuum): 4.0 min on 16 vCPUs (AMD EPYC).", "r²SCAN single point with band energies (52 atoms, 3×3×3 k-mesh, bands at 1 k-point): 20 s on 4 vCPUs (AMD EPYC).", "HSE06 single point (52 atoms, 3×3×3 k-mesh): 43 s on 16 vCPUs (AMD EPYC).", "Together these used 37 vCPU-hours.", "These runs were for 5 cuts of its faces together."]}}